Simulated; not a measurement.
{"step": "SiH* → H* + Si*", "face": "CoSi₂(111)", "about": "Part of a network of reactions for the thermal atomic layer deposition of CoSi2 on itself. The slab was cut from the crystal at rev-vdW-DF2's lattice (a = 5.349 Å), and is 10.7 Å thick, with its lowest 50% of atoms held and Si outermost. In rev-vdW-DF2 it had the lowest surface energy of 18 endings of 9 low-index faces that aren't polar, each in its smallest cell, at chemical potentials midway between those of the film's equilibria with its two neighbouring solids. In rev-vdW-DF2's tests of this slab with Cl, CO and an adatom, a finer k-mesh than the energies' moved an energy of adsorption by up to 0.02 eV (1.6%), a wider cell (where the site was the same) by 0.01 eV (1.2%), and more held layers by 0.09 eV (7.5%), where the percentages are of those energies' mean size.", "method": "Plane-wave PAW DFT in our DFT code. rev-vdW-DF2 made the structures and vibrations, from starts that learned potentials proposed, and r²SCAN+rVV10, optB88-vdW and RPBE are single points on those structures. optB88-vdW is close kin to rev-vdW-DF2, so their agreement shows little, and RPBE has no dispersion, so it binds large fragments too weakly. A star marks what is adsorbed. Each fragment is alone in its cell on a clean face, where a film that grows is crowded and rough. Energies are electronic, with no zero-point energy unless they say so. The slab is Co36Si72, with its lowest 54 atoms held, in a cell of 1.12 nm² by 27.5 Å, with a dipole correction. Its k-mesh is 2×2 shifted for structures and 3×3 shifted for energies, which are extrapolated from a Gaussian smearing of 0.2 eV. Each energy had a search for lower electronic states. rev-vdW-DF2's also tested for a magnet, and the other methods have spin only where it found one. Wavenumbers are with the slab held still, so by the reduced mass the stretch of a bond to one of its atoms is too low, by up to about half where that atom is much the lighter. Reactants and products are each at their lowest found, and apart, from runs that aren't among those timed here. Atoms count as bonded within 1.22 times the sum of their covalent radii plus 0.1 Å, and hollows of different stacking aren't told apart.", "search": "The learned potential PET-MAD began 18 scans and 40 guesses with the bonds half made, and refined the lowest, which it also tried at 24 other places. Another learned potential climbed from 32 copies of the lowest tops. DFT tried 3 of the lowest paths, and a lower one may exist. Moves between sites and conformers are taken to be faster than the step. One calculator jumped between all these structures, which is the likely cause of any warning on its trajectory's energy.", "known_errors": ["Against 15 barriers of small molecules on Ru, Rh, Ir and NiAl, derived from measurements (three are those of functionals that match molecular beams, one of them RPBE), the mean absolute error was 0.41 eV (46% of the mean size) in rev-vdW-DF2, 0.50 (55%) in r²SCAN+rVV10, 0.35 (39%) in optB88-vdW and 0.16 (18%) in RPBE. On average rev-vdW-DF2 put the 7 from the gas 0.56 eV (77%) too low, the 5 splittings on the surface 0.29 eV (31%) too low and the 3 recombinations 0.28 eV (22%) too high. In rev-vdW-DF2, 29 differences between them of over 0.2 eV (0.87 on average) were 58% off, and 86% had the right sign. So rev-vdW-DF2 missed our pass mark (0.2 eV and 25%, with differences under 50% off and 85% right in sign). RPBE met it. Trends between faces are barely tested. No measured case had a halogen, a precursor or a large ligand, or was on Mo or a silicide.", "A random 162 steps were searched again on PET-MAD alone, about three times as hard and from another seed. In rev-vdW-DF2 its top was over 0.1 eV lower (about 14% of a typical barrier) in 24, and that much higher in 11. Only 10 of the lower ones were converged saddles that lead to the products, and those were at most 0.5 eV lower.", "As a test of the program alone, VASP made r²SCAN+rVV10 single points on the same structures for 1099 steps of smaller fragments without spin. Its barriers differed from our DFT code's by a mean 0.004 eV (0.6% of their mean size), and by at most 0.03."], "outcome": "The top is a saddle that was converged on DFT's forces, with a negative curvature along its mode. DFT relaxations from its two sides gave the structures before and after it. Those could stop at 0.05 eV/Å, so either may be a shelf and no true minimum.", "top_above_the_reactants_eV": {"rev-vdW-DF2": 0.89, "r²SCAN+rVV10": 1.2, "optB88-vdW": 0.84, "RPBE": 0.96, "range": "0.36 eV, 37% of their mean size (0.36 eV without RPBE)"}, "reaction_energy_eV": {"rev-vdW-DF2": 0.07, "r²SCAN+rVV10": 0.19, "optB88-vdW": 0.07, "RPBE": 0.15, "range": "0.12 eV, 100% of their mean size (0.12 eV without RPBE)", "signs": "agree"}, "rates": {"about": "By transition-state theory, at kT/h over the highest in free energy of the top and the two sides, with no tunnelling, diffusion or count of equivalent paths. Where two fragments meet, a constant is per site, and is to be multiplied by both coverages. The adsorbate's atoms vibrate harmonically on a rigid slab, with imaginary modes and those under 50 cm⁻¹ raised to that, which understates the entropy of what is loosely bound.", "°C": [200, 300, 400], "forward": {"rev-vdW-DF2_zero_point_change_to_the_top_eV": -0.08, "rev-vdW-DF2_prefactor_over_the_top_at_300_°C_per_s": "1.5e+13", "log10_rate_constant_per_s": {"rev-vdW-DF2": [4.4, 6.0, 7.1], "r²SCAN+rVV10": [1.2, 3.3, 4.8], "optB88-vdW": [5.0, 6.5, 7.5], "RPBE": [3.7, 5.4, 6.6], "range": [3.8, 3.2, 2.7], "range_without_RPBE": [3.8, 3.2, 2.7]}}, "backward": {"rev-vdW-DF2_zero_point_change_to_the_top_eV": -0.04, "rev-vdW-DF2_prefactor_over_the_top_at_300_°C_per_s": "7.0e+12", "log10_rate_constant_per_s": {"rev-vdW-DF2": [4.4, 5.9, 7.0], "r²SCAN+rVV10": [2.5, 4.3, 5.6], "optB88-vdW": [5.0, 6.4, 7.4], "RPBE": [4.5, 6.0, 7.1], "range": [2.5, 2.1, 1.8], "range_without_RPBE": [2.5, 2.1, 1.8]}}}, "in_rev-vdW-DF2": {"apart": {"SiH*": "Si to 3 Co and 4 Si", "H*": "H to 1 Co and 1 Si", "Si*": "Si to 3 Co and 4 Si"}, "along_the_path": {"before": {"eV_against_the_top_on_the_structures_mesh": -0.88, "parting_Si1–H2_Å": 1.49, "bonded": "Si to 3 Co and 4 Si"}, "top": {"eV_against_the_top_on_the_structures_mesh": 0.0, "parting_Si1–H2_Å": 1.6, "bonded": "Si to 2 Co and 4 Si"}, "after": {"eV_against_the_top_on_the_structures_mesh": -0.36, "parting_Si1–H2_Å": 2.9, "bonded": "Si to 3 Co and 4 Si; H to 1 Si"}}, "at_the_top": {"bonds_to_the_slab_Å": {"Si1–Si(s)": [2.38, 2.67, 2.67, 2.85], "Si1–Co(s)": [2.6, 2.6]}, "own_bonds_Å": {"Si1–H2": 1.6}, "bader_charge_e": 0.03, "bader_charges_e": {"Si1": 0.58, "H2": -0.55}, "work_function_eV": {"clean": 5.15, "with_it": 5.0}, "d_band_centre_of_the_bonded_atoms_when_clean_eV": -1.26, "largest_move_of_a_slab_atom_Å": 0.34, "wavenumbers_cm-1": "530i 168 171 256 555 1607", "structure_Å": "Si1 0.00 0.00 1.24; H2 0.00 -1.39 2.04; Si(s) 0.00 0.49 -1.56; Co(s) -1.72 -0.71 -0.58; Co(s) 1.71 -0.71 -0.58; Si(s) 1.83 1.51 0.02; Si(s) -0.01 -2.11 0.16; Si(s) -1.84 1.51 0.02"}}, "run_times": ["a search for a fragment's poses with the learned potential PET-MAD (110 atoms): 175 s on 16 vCPUs (AMD EPYC).", "a search for a step's saddles with the learned potential PET-MAD (110 atoms): 2,154 s on 16 vCPUs (AMD EPYC).", "rev-vdW-DF2 search for a saddle and its ends in our DFT code, with the learned potential PET-MAD choosing the steps (110 atoms): 1,326 s on 16 vCPUs (AMD EPYC).", "rev-vdW-DF2 relaxation of a slab in our DFT code (108 atoms): 32 s on 16 vCPUs (AMD EPYC).", "rev-vdW-DF2 single point on a slab in our DFT code, with a search for lower electronic states, 3 runs (108 to 110 atoms): 19 to 465 s each on 16 vCPUs (AMD EPYC).", "r²SCAN+rVV10 single point on a slab in our DFT code, with a search for lower electronic states, 2 runs (108 to 110 atoms): 115 to 218 s each on 16 vCPUs (AMD EPYC).", "optB88-vdW single point on a slab in our DFT code, with a search for lower electronic states, 2 runs (108 to 110 atoms): 45 to 67 s each on 16 vCPUs (AMD EPYC).", "RPBE single point on a slab in our DFT code, with a search for lower electronic states, 2 runs (108 to 110 atoms): 34 to 38 s each on 16 vCPUs (AMD EPYC).", "searches for saddles and their ends with a learned potential, and not DFT (110 atoms): 17 s on one shared H100.", "rev-vdW-DF2 force constants of an adsorbate by finite differences in our DFT code (110 atoms): 194 s on 16 vCPUs (AMD EPYC)."]}